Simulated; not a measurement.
{"what": "Modifying a surface, as before an etch: added S, on bare Al(100)", "coverage": "4 S atoms in the cell, which is 3.1 per nm², or 1/4 for each (1×1) cell of the unreconstructed face", "series": "The coverage changes, through 1, 4, 8, 12, 16 and 24 in the cell.", "method": "Plane-wave PAW DFT in our DFT code, with a smooth cutoff centred on 570 eV, a Γ-centred 3×3 mesh, a dipole correction, and Gaussian smearing of 0.2 eV, extrapolated to zero. Slabs and gases were relaxed in r²SCAN+rVV10. RPBE and rev-vdW-DF2 are single points on the r²SCAN+rVV10 structures and lattice, and of those only rev-vdW-DF2 has dispersion. The cell keeps the untreated lattice, so a modified layer can be strained. Energies have no zero-point, thermal or spin–orbit terms, and none is a barrier. Each slab's energy had a search for lower electronic states, spin-polarised ones included. Each gas is the lowest of a few shapes, in each functional's own lowest spin, which needn't be the measured ground state.", "starting_surface": "Al₈₀, over 127.3 Å². The slab was cut from the bulk crystal, with 5 atomic layers. The lowest 2 are held at the bulk's places.", "search": "Basin hopping with short anneals, on the learned potentials PET-MAD-XS and PET-MAD-S (1.6), which have no spin, tried 7,523 structures, with the added atoms on the surface, in its bonds and beneath it. From the lowest, 200 more were tried on another learned potential. The lowest structures with other added elements were also tried here, first on a learned potential. The surface's own atoms could move, but none was added or lost. A structure didn't count if a molecule had come off, if two like added atoms had bonded, if one lay among the held atoms, or if it stood over 6 Å above the starting top. DFT calculated 19 of them and relaxed 15, with PET-MAD-S choosing the optimiser's steps. DFT ranked them without spin, apart from the few that had a search for lower states. The lowest in this cell needn't be the real surface's form, nor one that it can reach.", "known_errors": "This kind's check against measurements passed for structures, and missed for energies and levels. In r²SCAN+rVV10, 25 bond lengths of adatoms on metals, Si and Ge were off by a mean 1.3% (0.03 Å), and the commonest site was right in all 30 layers, though for I on Ni(100) the lowest structure was a rebuilt one, and not the measured overlayer. It overbound H, O, Cl and I on metals by a mean 12% of the bond to the free atom (0.41 eV in 14 cases, against a mark of 8%), and by 28% in the four with a halogen. On those 14, rev-vdW-DF2 erred by 12% and RPBE by 5%. They take the lowest calculated coverage, which can be below the measured one. In r²SCAN+rVV10, eight changes of a work function, ionisation energy or electron affinity were off by a mean 38% (0.51 eV, against a mark of 25%), and 11 of 12 measured signs were right. The largest error was 87% (2.6 eV), for O on diamond, where the search found a rebuilt layer that the real surface needn't have. Against nine measured enthalpies of reactions among main-group gases, the bare electronic energies were off by a mean 2% (0.16 eV) in r²SCAN+rVV10, 8% in RPBE, 5% in rev-vdW-DF2 and 2% in HSE06. Against four of tungsten's fluorides, which also lack spin–orbit coupling, r²SCAN+rVV10 overbound by a mean 7% (0.9 eV). Removal energies haven't been checked against measurements, and aren't etch rates. They can jump by several eV between coverages, with how well the hole heals. Of about 1,600 whose remaining atoms another calculation also reached, a fifth were over 10% lower with the rest in its lowest known form. RPBE's removal energies can be far below the others'. In one test each on Si, TiN and HfO₂, relaxing the slabs in RPBE at its own volume raised them by 1, 5 and 19% (up to 0.65 eV), which closed under a fifth of that difference. A second search, twice as hard and from another seed, ended over 0.05 eV a cell above or below the first in 3 of 78 plain overlayers, and in 33 of 76 rebuilt layers. Those 33 differed by a median 3% of the mean reaction energy (0.04 eV), and four by over 10%. On the same structures and one k-point, VASP differed from our DFT code by a mean 0.7% in both 173 reaction energies (0.01 eV) and 100 removal energies (0.03 eV). Lower structures can still have been missed. A rebuilt layer's shift of levels depends on the structure that its search ended in, which all the methods share. In 76 such layers a second search moved it by a mean 22% (0.24 eV) in r²SCAN+rVV10, and by up to 2 eV, with a change of sign. It moved 78 plain overlayers' shifts by a mean 4%, and seven of those by 0.05 to 0.5 eV.", "lowest_structure_in_r²SCAN+rVV10": "Back bonds broken in the cell: 4. Added atoms that lie beneath a neighbour: 0.", "reaction_energies_eV (negative is downhill)": [{"reaction": "1/2 S₂(g) → S(surface)", "mean_from_the_starting_surface": {"r²SCAN+rVV10": -2.69, "RPBE": -2.2, "rev-vdW-DF2": -2.63}, "methods_on_its_sign": "they agree", "mean_from_1_to_4_in_the_cell": {"r²SCAN+rVV10": -2.78, "RPBE": -2.25, "rev-vdW-DF2": -2.68}}, {"reaction": "S(g) → S(surface)", "mean_from_the_starting_surface": {"r²SCAN+rVV10": -5.12, "RPBE": -4.54, "rev-vdW-DF2": -5.09}, "methods_on_its_sign": "they agree"}, {"reaction": "H₂S(g) → S(surface) + H₂(g)", "mean_from_the_starting_surface": {"r²SCAN+rVV10": -1.88, "RPBE": -1.44, "rev-vdW-DF2": -1.86}, "methods_on_its_sign": "they agree"}], "taking_off_an_atom": {"about": "The energy to take one atom of the surface into the gas, alone or with ligands from within 5 Å. PET-MAD-S ranked up to 12 unlike atoms that have enough within that reach, mostly with only their own and the nearest others, and DFT relaxed what the easiest of those left behind. That had no further search, so each value is an upper bound on its reaction's energy in this cell. A lone atom was taken from a modified site. Bonds and moves are net changes, since a like atom can drop into the hole. Only these products were tried.", "from_this_surface": [{"leaves_as": "Al(g)", "its_unpaired_electrons_in_r²SCAN+rVV10": 1, "energy_eV": {"r²SCAN+rVV10": 4.2, "RPBE": 3.45, "rev-vdW-DF2": 3.57}, "methods_on_the_sign": "they agree", "bonds_cut": {"Al–Al": 5, "Al–S": 1}, "net_bonds_gained_by_the_rest": {"Al–Al": -3, "Al–S": 1}, "atoms_tried": 2, "largest_move_of_the_rest_Å": 1.2}], "from_the_starting_surface": [{"leaves_as": "Al(g)", "its_unpaired_electrons_in_r²SCAN+rVV10": 1, "energy_eV": {"r²SCAN+rVV10": 4.15, "RPBE": 3.53, "rev-vdW-DF2": 3.69}, "methods_on_the_sign": "they agree", "bonds_cut": {"Al–Al": 8}, "atoms_tried": 1, "largest_move_of_the_rest_Å": 0.09}]}, "the_modified_layer": {"about": "All in r²SCAN+rVV10, as means over each group. For the surface's own atoms, two numbers are the values before and after the modification. Bonds are judged by distance. A back bond joins two of the starting surface's atoms, other than H and terminal groups, and counts as broken once it's 25% longer or another atom has gone into it. ICOHP (more negative for a stronger covalent bond, and not a bond energy) and the bond order ICOBI come from our DFT code's own, still provisional projection, and compare only between bonds of the same elements. Bader's charges are left out where their basins are in doubt. Löwdin's depend on the projection, and show only trends.", "added_atoms": [{"atoms": "4 S, bonded to 3 Al", "height_over_those_Å": 1.43, "Bader_charge_e": -1.63, "Löwdin_charge_e": -0.24, "S–Al": {"length_Å": 2.317, "range_Å": [2.28, 2.34], "ICOHP_eV": -4.66, "ICOBI": 0.66}}], "lowest_and_highest_added_atom_over_the_starting_top_Å": [1.63, 1.63], "mean_distance_to_the_nearest_like_added_atom_Å": {"S": 3.69}, "the_surface's_atoms": [{"atoms": "4 Al, bonded to 1 S of the added atoms", "rise_Å": -0.01, "Bader_charge_e": [0.0, 0.53], "change_of_Löwdin_charge_e": 0.14, "back_bonds_an_atom": {"before": 8.0, "kept": 8.0}, "kept_back_bonds": {"to": "Al", "length_Å": [2.839, 2.911], "ICOHP_eV": [-2.06, -1.74], "ICOBI": [0.32, 0.263]}}, {"atoms": "4 Al, bonded to 2 S of the added atoms", "rise_Å": 0.31, "Bader_charge_e": [0.0, 1.2], "change_of_Löwdin_charge_e": 0.29, "back_bonds_an_atom": {"before": 8.0, "kept": 7.0, "broken": 1.0}, "kept_back_bonds": {"to": "Al", "length_Å": [2.837, 3.004], "ICOHP_eV": [-2.14, -1.42], "ICOBI": [0.33, 0.211]}}], "broken_back_bonds_in_the_cell": 4}, "levels_eV": {"work_function_before_and_after": {"r²SCAN+rVV10": [4.42, 4.6], "RPBE": [4.24, 4.43], "rev-vdW-DF2": [4.44, 4.67]}, "its_change": {"r²SCAN+rVV10": 0.18, "RPBE": 0.19, "rev-vdW-DF2": 0.23}}, "other_structures": {"others_that_r²SCAN+rVV10_relaxed_to_within_0.01_to_0.2_eV_a_cell": 6, "some_with_other_sites_or_bonds (which needn't be the next lowest)": [{"r²SCAN+rVV10_energy_above_this_one_eV_a_cell": 0.19, "added_atoms": "4 S bonded to 3 Al. Broken bonds of the surface's own: 0. New ones: 2."}]}, "structure": {"about": "Relaxed in r²SCAN+rVV10, in Cartesian Å, and without its 48 deepest atoms.", "cell": [[11.281, 0.0, 0.0], [0.0, 11.281, 0.0], [0.0, 0.0, 27.0]], "added": ["S 0.97 5.25 11.69", "S 8.86 3.79 11.69", "S 2.43 1.85 11.69", "S 10.32 0.39 11.69"], "others": ["Al 2.05 3.74 10.37", "Al 10.36 4.87 10.37", "Al 9.24 1.90 10.37", "Al 0.92 0.77 10.37", "Al 4.61 4.52 10.10", "Al 1.70 9.50 10.09", "Al 6.68 1.12 10.09", "Al 9.58 7.42 10.09", "Al 7.23 4.15 10.05", "Al 1.33 6.87 10.05", "Al 9.95 10.05 10.05", "Al 4.06 1.49 10.05", "Al 7.18 9.66 10.02", "Al 6.84 6.92 10.02", "Al 4.10 7.26 10.02", "Al 4.44 10.00 10.02", "Al 0.00 2.82 8.43", "Al 2.82 5.64 8.05", "Al 2.82 0.00 8.05", "Al 8.46 11.28 8.05", "Al 8.46 5.64 8.05", "Al 5.64 2.82 8.04", "Al 0.00 8.46 8.04", "Al 5.64 8.46 7.96", "Al 0.00 5.65 7.95", "Al 2.83 2.82 7.95", "Al 8.45 2.82 7.95", "Al 11.28 11.27 7.95", "Al 5.67 11.26 7.89", "Al 8.44 8.43 7.89", "Al 2.84 8.49 7.89", "Al 5.61 5.66 7.89"]}, "run_times": ["r²SCAN+rVV10 relaxation of the starting surface in our DFT code, with other functionals' single points (80 atoms): 483 s on 16 vCPUs (AMD EPYC).", "r²SCAN+rVV10 relaxations of a gas in our DFT code, with other functionals' single points, 5 runs (1 to 3 atoms): 29 to 1,029 s each on 8 vCPUs (AMD EPYC).", "relaxations with the treatment undone, on the learned potential PET-MAD-S (1.6): 27 s on 32 vCPUs (AMD EPYC 9755).", "r²SCAN+rVV10 relaxations of the surfaces that products leave behind, in our DFT code, with other functionals' single points, 2 runs (79 to 83 atoms): 446 to 847 s each on 32 vCPUs (Intel Xeon).", "basin hopping on the learned potentials PET-MAD-XS and PET-MAD-S (1.6), 2 runs (84 atoms): 769 to 824 s each on 16 vCPUs (AMD EPYC).", "random changes to structures, with no calculation: 8 s on 4 vCPUs (AMD EPYC).", "relaxations with a learned potential, and not DFT, 2 runs (84 atoms): 1 to 19 s each on one shared H100.", "r²SCAN+rVV10 relaxations of a coverage's candidates in our DFT code, with other functionals' single points (84 atoms): 2,012 s on 32 vCPUs (AMD EPYC 9755)."]}